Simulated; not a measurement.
{"material": "amorphous Al₀.₆Sr₀.₄O₁.₃ on GaN", "family": "amorphous insulators on GaN and silicon carbide", "design": {"channel": "GaN", "host": "Al", "guest": "Sr", "share": 0.4, "nitrogen": 0}, "what": "one periodic stack of amorphous Al₀.₆Sr₀.₄O₁.₃ and GaN(0001), with two interfaces", "formula": "Al32Ga120Sr21H18N120O78", "method": "Quenched from the melt with the learned potential PET-MAD, and partly relaxed in r²SCAN with the channel's inner planes held. The barriers use this stack's line-up, HSE06 edges for the channel, and dielectric-dependent PBE0 edges for the vibrating glass. The channel is two mirrored halves, whose backs are capped with hydrogen and face each other across a gap.", "check_against_measurements": {"summary": "Barriers for holes were compared with 18 photoemission values from three groups, mostly of simple oxides on GaN. A change of insulator within one group's values was 0.63 eV off, against 1.03 eV for predicting no change, but among the metal oxides alone it was hardly better than predicting no change. Barriers for electrons failed the same check (1.6 eV off, no better than no change), and oxynitrides, the interface's own dipole and the other properties are unchecked.", "properties": {"barrier for holes": {"bar": "missed, with an error in a change of 0.63 eV, where 0.5 was allowed and predicting no change gives 1.03", "least_change_taken_as_resolved": "0.65 eV"}}, "failed": {"barrier for electrons": "an error in a change of 1.63 eV, against a bar of 0.50 and 1.60 for predicting no change"}}, "caveats": ["The hybrid's gaps of these glasses can miss those of real films by about 2 eV either way. Silica's is 9.9 eV against a measured 8.9 (Afanas'ev and Stesmans, 2000), and MgO's barriers on GaN are 2.3 eV for holes and 0.1 for electrons, against a measured 1.2 and 2.8 (Supardan and colleagues, 2019)."], "caution": "Some of these results are doubtful; see the notes after them.", "against_photoemission": "This very pair wasn't compared. In the check's Al₂O₃ on GaN, the insulator's conduction edge over the channel's valence edge is 0.13 eV above the median of 3 series of measurements (whose values span 0.8 eV), and the barrier for holes is within 0.1 eV of the median of 2 series of measurements (whose values span 0.8 eV). In the check's Al₀.₆₄Ti₀.₃₆O₁.₆₈ on GaN, the insulator's conduction edge over the channel's valence edge is 1.55 eV above one group's measured value, and the barrier for holes is 0.66 eV above one group's measured value. This design may miss by another amount.", "quench_ps": 14.1, "barriers_ev": {"electrons": 2.194, "holes": 0.81}, "r2scan_gap_at_one_k_point_ev": 1.609, "largest_force_left_ev_angstrom": 0.085, "structure_from_learned_potential": {"lattice_angstrom": [[9.567, 5.524, 0.0], [-9.567, 5.524, 0.0], [0.0, 0.0, 49.307]], "sites_fractional": [["Ga", 0.0026, 0.4999, 0.5677], ["Ga", 0.1681, 0.8339, 0.5681], ["Ga", 0.9997, 0.0019, 0.5616], ["Ga", 0.1651, 0.3344, 0.5706], ["Ga", 0.3344, 0.6694, 0.567], ["Ga", 0.3329, 0.1665, 0.5684], ["Ga", 0.5009, 0.5031, 0.5688], ["Ga", 0.6651, 0.8341, 0.5675], ["Ga", 0.5014, 0.0035, 0.5708], ["Ga", 0.6645, 0.3342, 0.5703], ["Ga", 0.8326, 0.6665, 0.5689], ["Ga", 0.8345, 0.1727, 0.5696], ["N", 0.1674, 0.6665, 0.5546], ["N", 0.3339, 0.0007, 0.5558], ["N", 0.1673, 0.1693, 0.5559], ["N", 0.3332, 0.4993, 0.5566], ["N", 0.4996, 0.8382, 0.5554], ["N", 0.5001, 0.3367, 0.5561], ["N", 0.6668, 0.6675, 0.5553], ["N", 0.8326, 0.0032, 0.5561], ["N", 0.6675, 0.1705, 0.5565], ["N", 0.8334, 0.4988, 0.5567], ["N", 0.9986, 0.8338, 0.5558], ["N", 0.0018, 0.3333, 0.5552], ["Ga", 0.1668, 0.6662, 0.5157], ["Ga", 0.3342, 1.0, 0.5165], ["Ga", 0.169, 0.1694, 0.5157], ["Ga", 0.3333, 0.4996, 0.5165], ["Ga", 0.4995, 0.8347, 0.5162], ["Ga", 0.5008, 0.3342, 0.5165], ["Ga", 0.6663, 0.6663, 0.5161], ["Ga", 0.8314, 0.0008, 0.5156], ["Ga", 0.6664, 0.1673, 0.5169], ["Ga", 0.8329, 0.4988, 0.5167], ["Ga", 0.9998, 0.8314, 0.5155], ["Ga", 0.0004, 0.3332, 0.5163], ["N", 0.0, 0.5, 0.5034], ["N", 0.1667, 0.8333, 0.5034], ["N", 0.0, 0.0, 0.5034], ["N", 0.1667, 0.3333, 0.5034], ["N", 0.3333, 0.6667, 0.5034], ["N", 0.3333, 0.1667, 0.5034], ["N", 0.5, 0.5, 0.5034], ["N", 0.6667, 0.8333, 0.5034], ["N", 0.5, 0.0, 0.5034], ["N", 0.6667, 0.3333, 0.5034], ["N", 0.8333, 0.6667, 0.5034], ["N", 0.8333, 0.1667, 0.5034], ["Ga", 0.0, 0.5, 0.4637], ["Ga", 0.1667, 0.8333, 0.4637], ["Ga", 0.0, 0.0, 0.4637], ["Ga", 0.1667, 0.3333, 0.4637], ["Ga", 0.3333, 0.6667, 0.4637], ["Ga", 0.3333, 0.1667, 0.4637], ["Ga", 0.5, 0.5, 0.4637], ["Ga", 0.6667, 0.8333, 0.4637], ["Ga", 0.5, 0.0, 0.4637], ["Ga", 0.6667, 0.3333, 0.4637], ["Ga", 0.8333, 0.6667, 0.4637], ["Ga", 0.8333, 0.1667, 0.4637], ["N", 0.1667, 0.6667, 0.4507], ["N", 0.3333, 1.0, 0.4507], ["N", 0.1667, 0.1667, 0.4507], ["N", 0.3333, 0.5, 0.4507], ["N", 0.5, 0.8333, 0.4507], ["N", 0.5, 0.3333, 0.4507], ["N", 0.6667, 0.6667, 0.4507], ["N", 0.8333, 1.0, 0.4507], ["N", 0.6667, 0.1667, 0.4507], ["N", 0.8333, 0.5, 0.4507], ["N", 0.0, 0.8333, 0.4507], ["N", 1.0, 0.3333, 0.4507], ["Ga", 0.1667, 0.6667, 0.411], ["Ga", 0.3333, 1.0, 0.411], ["Ga", 0.1667, 0.1667, 0.411], ["Ga", 0.3333, 0.5, 0.411], ["Ga", 0.5, 0.8333, 0.411], ["Ga", 0.5, 0.3333, 0.411], ["Ga", 0.6667, 0.6667, 0.411], ["Ga", 0.8333, 1.0, 0.411], ["Ga", 0.6667, 0.1667, 0.411], ["Ga", 0.8333, 0.5, 0.411], ["Ga", 0.0, 0.8333, 0.411], ["Ga", 1.0, 0.3333, 0.411], ["N", 0.0, 0.5, 0.398], ["N", 0.1667, 0.8333, 0.398], ["N", 0.0, 0.0, 0.398], ["N", 0.1667, 0.3333, 0.398], ["N", 0.3333, 0.6667, 0.398], ["N", 0.3333, 0.1667, 0.398], ["N", 0.5, 0.5, 0.398], ["N", 0.6667, 0.8333, 0.398], ["N", 0.5, 0.0, 0.398], ["N", 0.6667, 0.3333, 0.398], ["N", 0.8333, 0.6667, 0.398], ["N", 0.8333, 0.1667, 0.398], ["Ga", 0.0, 0.5, 0.3583], ["Ga", 0.1667, 0.8333, 0.3583], ["Ga", 0.0, 0.0, 0.3583], ["Ga", 0.1667, 0.3333, 0.3583], ["Ga", 0.3333, 0.6667, 0.3583], ["Ga", 0.3333, 0.1667, 0.3583], ["Ga", 0.5, 0.5, 0.3583], ["Ga", 0.6667, 0.8333, 0.3583], ["Ga", 0.5, 0.0, 0.3583], ["Ga", 0.6667, 0.3333, 0.3583], ["Ga", 0.8333, 0.6667, 0.3583], ["Ga", 0.8333, 0.1667, 0.3583], ["N", 0.1667, 0.6667, 0.3454], ["N", 0.3333, 1.0, 0.3454], ["N", 0.1667, 0.1667, 0.3454], ["N", 0.3333, 0.5, 0.3454], ["N", 0.5, 0.8333, 0.3454], ["N", 0.5, 0.3333, 0.3454], ["N", 0.6667, 0.6667, 0.3454], ["N", 0.8333, 1.0, 0.3454], ["N", 0.6667, 0.1667, 0.3454], ["N", 0.8333, 0.5, 0.3454], ["N", 0.0, 0.8333, 0.3454], ["N", 1.0, 0.3333, 0.3454], ["H", 0.3333, 1.0, 0.3247], ["H", 0.1667, 0.1667, 0.3247], ["H", 0.3333, 0.5, 0.3247], ["H", 0.5, 0.8333, 0.3247], ["H", 0.6667, 0.6667, 0.3247], ["H", 0.6667, 0.1667, 0.3247], ["H", 0.8333, 0.5, 0.3247], ["H", 0.0, 0.8333, 0.3247], ["H", 1.0, 0.3333, 0.3247], ["Ga", 0.0031, 0.5026, 0.0004], ["Ga", 0.1721, 0.8371, 0.0005], ["Ga", 0.0001, 0.9995, 0.9981], ["Ga", 0.1665, 0.3342, 0.9986], ["Ga", 0.3378, 0.6682, 0.9974], ["Ga", 0.3331, 0.1641, 0.9968], ["Ga", 0.5006, 0.5003, 0.0019], ["Ga", 0.6679, 0.8333, 0.9989], ["Ga", 0.5025, 0.9998, 0.001], ["Ga", 0.6663, 0.3332, 0.0071], ["Ga", 0.8315, 0.6669, 0.9968], ["Ga", 0.8353, 0.1686, 0.0001], ["N", 0.171, 0.67, 0.0131], ["N", 0.3358, 0.0033, 0.0132], ["N", 0.1691, 0.1669, 0.0117], ["N", 0.3317, 0.4998, 0.0125], ["N", 0.5016, 0.8326, 0.0128], ["N", 0.4966, 0.3289, 0.0131], ["N", 0.6694, 0.6677, 0.0134], ["N", 0.8341, 0.0001, 0.0126], ["N", 0.6698, 0.1679, 0.0139], ["N", 0.8333, 0.5024, 0.0125], ["N", 0.0003, 0.8319, 0.0111], ["N", 0.0017, 0.3356, 0.0131], ["Ga", 0.1685, 0.6678, 0.0523], ["Ga", 0.3334, 0.0009, 0.0525], ["Ga", 0.1671, 0.1666, 0.0516], ["Ga", 0.332, 0.5002, 0.0522], ["Ga", 0.4999, 0.832, 0.0522], ["Ga", 0.4971, 0.332, 0.0533], ["Ga", 0.6679, 0.6677, 0.0524], ["Ga", 0.8334, 0.9992, 0.0521], ["Ga", 0.6674, 0.1651, 0.0537], ["Ga", 0.8355, 0.503, 0.053], ["Ga", 0.9998, 0.8333, 0.0516], ["Ga", 0.0008, 0.3337, 0.0525], ["N", 0.0, 0.5, 0.0657], ["N", 0.1667, 0.8333, 0.0657], ["N", 0.0, 0.0, 0.0657], ["N", 0.1667, 0.3333, 0.0657], ["N", 0.3333, 0.6667, 0.0657], ["N", 0.3333, 0.1667, 0.0657], ["N", 0.5, 0.5, 0.0657], ["N", 0.6667, 0.8333, 0.0657], ["N", 0.5, 0.0, 0.0657], ["N", 0.6667, 0.3333, 0.0657], ["N", 0.8333, 0.6667, 0.0657], ["N", 0.8333, 0.1667, 0.0657], ["Ga", 0.0, 0.5, 0.1053], ["Ga", 0.1667, 0.8333, 0.1053], ["Ga", 0.0, 0.0, 0.1053], ["Ga", 0.1667, 0.3333, 0.1053], ["Ga", 0.3333, 0.6667, 0.1053], ["Ga", 0.3333, 0.1667, 0.1053], ["Ga", 0.5, 0.5, 0.1053], ["Ga", 0.6667, 0.8333, 0.1053], ["Ga", 0.5, 0.0, 0.1053], ["Ga", 0.6667, 0.3333, 0.1053], ["Ga", 0.8333, 0.6667, 0.1053], ["Ga", 0.8333, 0.1667, 0.1053], ["N", 0.1667, 0.6667, 0.1183], ["N", 0.3333, 1.0, 0.1183], ["N", 0.1667, 0.1667, 0.1183], ["N", 0.3333, 0.5, 0.1183], ["N", 0.5, 0.8333, 0.1183], ["N", 0.5, 0.3333, 0.1183], ["N", 0.6667, 0.6667, 0.1183], ["N", 0.8333, 1.0, 0.1183], ["N", 0.6667, 0.1667, 0.1183], ["N", 0.8333, 0.5, 0.1183], ["N", 0.0, 0.8333, 0.1183], ["N", 1.0, 0.3333, 0.1183], ["Ga", 0.1667, 0.6667, 0.158], ["Ga", 0.3333, 1.0, 0.158], ["Ga", 0.1667, 0.1667, 0.158], ["Ga", 0.3333, 0.5, 0.158], ["Ga", 0.5, 0.8333, 0.158], ["Ga", 0.5, 0.3333, 0.158], ["Ga", 0.6667, 0.6667, 0.158], ["Ga", 0.8333, 1.0, 0.158], ["Ga", 0.6667, 0.1667, 0.158], ["Ga", 0.8333, 0.5, 0.158], ["Ga", 0.0, 0.8333, 0.158], ["Ga", 1.0, 0.3333, 0.158], ["N", 0.0, 0.5, 0.171], ["N", 0.1667, 0.8333, 0.171], ["N", 0.0, 0.0, 0.171], ["N", 0.1667, 0.3333, 0.171], ["N", 0.3333, 0.6667, 0.171], ["N", 0.3333, 0.1667, 0.171], ["N", 0.5, 0.5, 0.171], ["N", 0.6667, 0.8333, 0.171], ["N", 0.5, 0.0, 0.171], ["N", 0.6667, 0.3333, 0.171], ["N", 0.8333, 0.6667, 0.171], ["N", 0.8333, 0.1667, 0.171], ["Ga", 0.0, 0.5, 0.2107], ["Ga", 0.1667, 0.8333, 0.2107], ["Ga", 0.0, 0.0, 0.2107], ["Ga", 0.1667, 0.3333, 0.2107], ["Ga", 0.3333, 0.6667, 0.2107], ["Ga", 0.3333, 0.1667, 0.2107], ["Ga", 0.5, 0.5, 0.2107], ["Ga", 0.6667, 0.8333, 0.2107], ["Ga", 0.5, 0.0, 0.2107], ["Ga", 0.6667, 0.3333, 0.2107], ["Ga", 0.8333, 0.6667, 0.2107], ["Ga", 0.8333, 0.1667, 0.2107], ["N", 0.1667, 0.6667, 0.2237], ["N", 0.3333, 1.0, 0.2237], ["N", 0.1667, 0.1667, 0.2237], ["N", 0.3333, 0.5, 0.2237], ["N", 0.5, 0.8333, 0.2237], ["N", 0.5, 0.3333, 0.2237], ["N", 0.6667, 0.6667, 0.2237], ["N", 0.8333, 1.0, 0.2237], ["N", 0.6667, 0.1667, 0.2237], ["N", 0.8333, 0.5, 0.2237], ["N", 0.0, 0.8333, 0.2237], ["N", 1.0, 0.3333, 0.2237], ["H", 0.3333, 1.0, 0.2444], ["H", 0.1667, 0.1667, 0.2444], ["H", 0.3333, 0.5, 0.2444], ["H", 0.5, 0.8333, 0.2444], ["H", 0.6667, 0.6667, 0.2444], ["H", 0.6667, 0.1667, 0.2444], ["H", 0.8333, 0.5, 0.2444], ["H", 0.0, 0.8333, 0.2444], ["H", 1.0, 0.3333, 0.2444], ["O", 0.5289, 0.7275, 0.6526], ["O", 0.3051, 0.0291, 0.808], ["O", 0.9776, 0.3299, 0.6554], ["O", 0.9555, 0.1671, 0.9168], ["Al", 0.3669, 0.0082, 0.9482], ["O", 0.7006, 0.5268, 0.6552], ["O", 0.1466, 0.3133, 0.961], ["O", 0.8909, 0.9551, 0.664], ["O", 0.9887, 0.9985, 0.7126], ["O", 0.8614, 0.0578, 0.7979], ["O", 0.1253, 0.6575, 0.9176], ["Sr", 0.2745, 0.6684, 0.7434], ["Al", 0.0986, 0.6973, 0.8454], ["O", 0.3648, 0.6051, 0.854], ["Al", 0.9935, 0.452, 0.7193], ["O", 0.5218, 0.9987, 0.7272], ["Al", 0.5185, 0.63, 0.839], ["Sr", 0.7213, 0.3134, 0.6717], ["O", 0.0786, 0.5284, 0.8436], ["Al", 0.9912, 0.1607, 0.9507], ["O", 0.6641, 0.4185, 0.7091], ["Al", 0.6668, 0.5134, 0.6209], ["Sr", 0.3233, 0.3178, 0.6398], ["O", 0.0368, 0.9131, 0.7749], ["Al", 0.6452, 0.6536, 0.9509], ["O", 0.9954, 0.5278, 0.7502], ["O", 0.8329, 0.2437, 0.8755], ["O", 0.4895, 0.511, 0.6914], ["O", 0.6498, 0.6411, 0.8615], ["O", 0.8328, 0.2946, 0.7116], ["O", 0.1454, 0.7935, 0.6034], ["O", 0.5819, 0.0503, 0.8034], ["O", 0.9335, 0.6441, 0.8601], ["O", 0.9763, 0.1035, 0.8606], ["O", 0.2037, 0.8498, 0.9617], ["O", 0.3329, 0.0888, 0.713], ["O", 0.8478, 0.8359, 0.8945], ["Al", 0.8177, 0.6896, 0.8466], ["Sr", 0.8001, 0.3865, 0.8431], ["Sr", 0.0112, 0.8398, 0.9289], ["Sr", 0.0207, 0.164, 0.7492], ["Al", 0.4317, 0.6172, 0.6793], ["O", 0.6283, 0.3408, 0.6088], ["O", 0.1386, 0.3838, 0.8839], ["Al", 0.1717, 0.89, 0.7886], ["O", 0.449, 0.1709, 0.655], ["O", 0.6443, 0.8275, 0.6038], ["O", 0.1574, 0.9821, 0.6676], ["O", 0.1515, 0.3227, 0.6077], ["Al", 0.6655, 0.7381, 0.8922], ["Sr", 0.0367, 0.8056, 0.7287], ["O", 0.9977, 0.0123, 0.9608], ["O", 0.5817, 0.6156, 0.9175], ["O", 0.6383, 0.0718, 0.6803], ["O", 0.7768, 0.1325, 0.7528], ["Sr", 0.7301, 0.0001, 0.8472], ["Al", 0.1762, 0.6649, 0.6171], ["Al", 0.483, 0.1398, 0.7986], ["Al", 0.0605, 0.0565, 0.6794], ["Al", 0.7155, 0.1036, 0.7191], ["Al", 0.5094, 0.9127, 0.6959], ["Al", 0.8187, 0.8876, 0.6974], ["O", 0.6972, 0.9294, 0.7095], ["O", 0.2664, 0.8151, 0.8571], ["O", 0.6557, 0.8113, 0.9618], ["Al", 0.2317, 0.6925, 0.6788], ["O", 0.2433, 0.3051, 0.772], ["O", 0.5634, 0.2977, 0.8165], ["O", 0.5976, 0.7853, 0.8206], ["O", 0.0129, 0.5357, 0.9643], ["Al", 0.3043, 0.4386, 0.7966], ["O", 0.3377, 0.6703, 0.6057], ["O", 0.343, 0.1504, 0.9589], ["O", 0.5144, 0.5303, 0.6089], ["O", 0.8462, 0.173, 0.963], ["O", 0.3477, 0.887, 0.6793], ["Al", 0.6657, 0.5502, 0.6903], ["Al", 0.5959, 0.4596, 0.8031], ["Al", 0.1912, 0.4644, 0.8522], ["O", 0.8094, 0.6688, 0.9596], ["O", 0.3399, 0.1706, 0.605], ["Al", 0.5001, 0.6875, 0.6188], ["O", 0.8249, 0.3053, 0.7982], ["Sr", 0.0895, 0.1138, 0.8159], ["O", 0.6049, 0.8563, 0.8877], ["Sr", 0.7227, 0.0052, 0.6399], ["O", 0.7556, 0.5915, 0.8166], ["O", 0.0393, 0.4976, 0.6047], ["Al", 0.3297, 0.0387, 0.6786], ["O", 0.1198, 0.7389, 0.8087], ["O", 0.4623, 0.4895, 0.8152], ["O", 0.1544, 0.2343, 0.6742], ["O", 0.609, 0.4886, 0.7684], ["O", 0.8137, 0.6476, 0.6054], ["O", 0.5116, 0.4985, 0.9654], ["Sr", 0.0539, 0.4924, 0.7955], ["Sr", 0.4298, 0.3484, 0.736], ["Sr", 0.3431, 0.04, 0.8719], ["O", 0.1333, 0.9963, 0.8864], ["Al", 0.9787, 0.2237, 0.8835], ["O", 0.2608, 0.8804, 0.7572], ["Al", 0.3968, 0.0351, 0.7408], ["O", 0.1373, 0.6785, 0.6498], ["O", 0.5186, 0.0403, 0.6072], ["Al", 0.4785, 0.1616, 0.6204], ["Sr", 0.346, 0.3658, 0.9337], ["O", 0.5119, 0.0199, 0.9647], ["O", 0.1076, 0.385, 0.7147], ["Sr", 0.9759, 0.7703, 0.6442], ["O", 0.2569, 0.529, 0.6674], ["Al", 0.0066, 0.3351, 0.6205], ["Al", 0.113, 0.3659, 0.6792], ["Sr", 0.3882, 0.8025, 0.8156], ["Sr", 0.6611, 0.9937, 0.9323], ["O", 0.3058, 0.5903, 0.785], ["Al", 0.1704, 0.676, 0.9516], ["O", 0.3997, 0.9836, 0.9146], ["O", 0.8548, 0.1945, 0.6061], ["Sr", 0.9599, 0.4151, 0.9217], ["O", 0.4832, 0.1745, 0.7632], ["O", 0.7975, 0.7207, 0.6994], ["O", 0.0966, 0.6232, 0.703], ["O", 0.4027, 0.7255, 0.7009], ["O", 0.3171, 0.6656, 0.9605], ["O", 0.1754, 0.3656, 0.8226], ["Al", 0.7575, 0.1311, 0.7884], ["Sr", 0.3474, 0.7372, 0.8961], ["Al", 0.976, 0.9519, 0.872], ["Sr", 0.7371, 0.3727, 0.7547], ["Sr", 0.7834, 0.8037, 0.7903], ["O", 0.9158, 0.8689, 0.8389]]}, "structure_after_r2scan": {"lattice_angstrom": [[9.567, 5.524, 0.0], [-9.567, 5.524, 0.0], [0.0, 0.0, 49.307]], "sites_fractional": [["Ga", 0.0016, 0.4974, 0.5683], ["Ga", 0.1675, 0.8319, 0.5689], ["Ga", 0.9991, 0.0004, 0.5621], ["Ga", 0.1644, 0.3323, 0.5712], ["Ga", 0.3339, 0.6675, 0.5676], ["Ga", 0.3319, 0.1643, 0.5689], ["Ga", 0.4999, 0.5006, 0.5693], ["Ga", 0.6642, 0.8319, 0.5683], ["Ga", 0.5003, 0.001, 0.571], ["Ga", 0.6633, 0.3314, 0.5707], ["Ga", 0.8313, 0.6638, 0.5695], ["Ga", 0.8334, 0.1703, 0.57], ["N", 0.1668, 0.6645, 0.555], ["N", 0.3328, 0.9985, 0.556], ["N", 0.1669, 0.1679, 0.5561], ["N", 0.3326, 0.4977, 0.5569], ["N", 0.499, 0.836, 0.5557], ["N", 0.4995, 0.3348, 0.5563], ["N", 0.6659, 0.6656, 0.5557], ["N", 0.8314, 0.001, 0.5563], ["N", 0.6668, 0.1685, 0.5567], ["N", 0.8326, 0.4965, 0.557], ["N", 0.9979, 0.8317, 0.5562], ["N", 0.0012, 0.3315, 0.5555], ["Ga", 0.1667, 0.666, 0.516], ["Ga", 0.334, 0.9996, 0.5167], ["Ga", 0.1689, 0.1692, 0.5159], ["Ga", 0.3332, 0.4993, 0.5168], ["Ga", 0.4993, 0.8345, 0.5164], ["Ga", 0.5007, 0.3341, 0.5167], ["Ga", 0.6663, 0.6661, 0.5164], ["Ga", 0.8312, 0.0005, 0.5159], ["Ga", 0.6663, 0.1671, 0.5171], ["Ga", 0.8328, 0.4985, 0.5169], ["Ga", 0.9998, 0.8311, 0.5158], ["Ga", 0.0003, 0.333, 0.5165], ["N", 0.0, 0.5, 0.5034], ["N", 0.1667, 0.8333, 0.5034], ["N", 0.0, 0.0, 0.5034], ["N", 0.1667, 0.3333, 0.5034], ["N", 0.3333, 0.6667, 0.5034], ["N", 0.3333, 0.1667, 0.5034], ["N", 0.5, 0.5, 0.5034], ["N", 0.6667, 0.8333, 0.5034], ["N", 0.5, 0.0, 0.5034], ["N", 0.6667, 0.3333, 0.5034], ["N", 0.8333, 0.6667, 0.5034], ["N", 0.8333, 0.1667, 0.5034], ["Ga", 0.0, 0.5, 0.4637], ["Ga", 0.1667, 0.8333, 0.4637], ["Ga", 0.0, 0.0, 0.4637], ["Ga", 0.1667, 0.3333, 0.4637], ["Ga", 0.3333, 0.6667, 0.4637], ["Ga", 0.3333, 0.1667, 0.4637], ["Ga", 0.5, 0.5, 0.4637], ["Ga", 0.6667, 0.8333, 0.4637], ["Ga", 0.5, 0.0, 0.4637], ["Ga", 0.6667, 0.3333, 0.4637], ["Ga", 0.8333, 0.6667, 0.4637], ["Ga", 0.8333, 0.1667, 0.4637], ["N", 0.1667, 0.6667, 0.4507], ["N", 0.3333, 1.0, 0.4507], ["N", 0.1667, 0.1667, 0.4507], ["N", 0.3333, 0.5, 0.4507], ["N", 0.5, 0.8333, 0.4507], ["N", 0.5, 0.3333, 0.4507], ["N", 0.6667, 0.6667, 0.4507], ["N", 0.8333, 1.0, 0.4507], ["N", 0.6667, 0.1667, 0.4507], ["N", 0.8333, 0.5, 0.4507], ["N", 0.0, 0.8333, 0.4507], ["N", 1.0, 0.3333, 0.4507], ["Ga", 0.1667, 0.6667, 0.411], ["Ga", 0.3333, 1.0, 0.411], ["Ga", 0.1667, 0.1667, 0.411], ["Ga", 0.3333, 0.5, 0.411], ["Ga", 0.5, 0.8333, 0.411], ["Ga", 0.5, 0.3333, 0.411], ["Ga", 0.6667, 0.6667, 0.411], ["Ga", 0.8333, 1.0, 0.411], ["Ga", 0.6667, 0.1667, 0.411], ["Ga", 0.8333, 0.5, 0.411], ["Ga", 0.0, 0.8333, 0.411], ["Ga", 1.0, 0.3333, 0.411], ["N", 0.0, 0.5, 0.398], ["N", 0.1667, 0.8333, 0.398], ["N", 0.0, 0.0, 0.398], ["N", 0.1667, 0.3333, 0.398], ["N", 0.3333, 0.6667, 0.398], ["N", 0.3333, 0.1667, 0.398], ["N", 0.5, 0.5, 0.398], ["N", 0.6667, 0.8333, 0.398], ["N", 0.5, 0.0, 0.398], ["N", 0.6667, 0.3333, 0.398], ["N", 0.8333, 0.6667, 0.398], ["N", 0.8333, 0.1667, 0.398], ["Ga", 0.0, 0.5, 0.3583], ["Ga", 0.1667, 0.8333, 0.3583], ["Ga", 0.0, 0.0, 0.3583], ["Ga", 0.1667, 0.3333, 0.3583], ["Ga", 0.3333, 0.6667, 0.3583], ["Ga", 0.3333, 0.1667, 0.3583], ["Ga", 0.5, 0.5, 0.3583], ["Ga", 0.6667, 0.8333, 0.3583], ["Ga", 0.5, 0.0, 0.3583], ["Ga", 0.6667, 0.3333, 0.3583], ["Ga", 0.8333, 0.6667, 0.3583], ["Ga", 0.8333, 0.1667, 0.3583], ["N", 0.1667, 0.6667, 0.3454], ["N", 0.3333, 1.0, 0.3454], ["N", 0.1667, 0.1667, 0.3454], ["N", 0.3333, 0.5, 0.3454], ["N", 0.5, 0.8333, 0.3454], ["N", 0.5, 0.3333, 0.3454], ["N", 0.6667, 0.6667, 0.3454], ["N", 0.8333, 1.0, 0.3454], ["N", 0.6667, 0.1667, 0.3454], ["N", 0.8333, 0.5, 0.3454], ["N", 0.0, 0.8333, 0.3454], ["N", 1.0, 0.3333, 0.3454], ["H", 0.3333, 1.0, 0.3247], ["H", 0.1667, 0.1667, 0.3247], ["H", 0.3333, 0.5, 0.3247], ["H", 0.5, 0.8333, 0.3247], ["H", 0.6667, 0.6667, 0.3247], ["H", 0.6667, 0.1667, 0.3247], ["H", 0.8333, 0.5, 0.3247], ["H", 0.0, 0.8333, 0.3247], ["H", 1.0, 0.3333, 0.3247], ["Ga", 0.0017, 0.5014, 0.0007], ["Ga", 0.171, 0.8362, 0.0007], ["Ga", 0.9993, 0.9987, 0.9986], ["Ga", 0.1652, 0.3327, 0.9986], ["Ga", 0.3359, 0.6671, 0.9979], ["Ga", 0.332, 0.163, 0.9972], ["Ga", 0.4994, 0.4995, 0.0024], ["Ga", 0.6667, 0.833, 0.9989], ["Ga", 0.5013, 0.9992, 0.0007], ["Ga", 0.6653, 0.3326, 0.0069], ["Ga", 0.8299, 0.6663, 0.9972], ["Ga", 0.8345, 0.1675, 0.0003], ["N", 0.1697, 0.6693, 0.0134], ["N", 0.3352, 0.0024, 0.0133], ["N", 0.1686, 0.1663, 0.012], ["N", 0.3303, 0.4987, 0.0126], ["N", 0.5005, 0.8323, 0.0128], ["N", 0.496, 0.3281, 0.0133], ["N", 0.6682, 0.6677, 0.0137], ["N", 0.8331, 0.9992, 0.0129], ["N", 0.6687, 0.1672, 0.0138], ["N", 0.8323, 0.5018, 0.0127], ["N", 0.9996, 0.8312, 0.0114], ["N", 0.0011, 0.3348, 0.0132], ["Ga", 0.1683, 0.6677, 0.0524], ["Ga", 0.3333, 0.0007, 0.0525], ["Ga", 0.167, 0.1666, 0.0516], ["Ga", 0.3315, 0.5, 0.0521], ["Ga", 0.4998, 0.8321, 0.0521], ["Ga", 0.497, 0.3318, 0.0533], ["Ga", 0.6678, 0.6679, 0.0525], ["Ga", 0.8332, 0.999, 0.0521], ["Ga", 0.6671, 0.1649, 0.0535], ["Ga", 0.8351, 0.5027, 0.0529], ["Ga", 0.9997, 0.8332, 0.0517], ["Ga", 0.0008, 0.3335, 0.0524], ["N", 0.0, 0.5, 0.0657], ["N", 0.1667, 0.8333, 0.0657], ["N", 0.0, 0.0, 0.0657], ["N", 0.1667, 0.3333, 0.0657], ["N", 0.3333, 0.6667, 0.0657], ["N", 0.3333, 0.1667, 0.0657], ["N", 0.5, 0.5, 0.0657], ["N", 0.6667, 0.8333, 0.0657], ["N", 0.5, 0.0, 0.0657], ["N", 0.6667, 0.3333, 0.0657], ["N", 0.8333, 0.6667, 0.0657], ["N", 0.8333, 0.1667, 0.0657], ["Ga", 0.0, 0.5, 0.1053], ["Ga", 0.1667, 0.8333, 0.1053], ["Ga", 0.0, 0.0, 0.1053], ["Ga", 0.1667, 0.3333, 0.1053], ["Ga", 0.3333, 0.6667, 0.1053], ["Ga", 0.3333, 0.1667, 0.1053], ["Ga", 0.5, 0.5, 0.1053], ["Ga", 0.6667, 0.8333, 0.1053], ["Ga", 0.5, 0.0, 0.1053], ["Ga", 0.6667, 0.3333, 0.1053], ["Ga", 0.8333, 0.6667, 0.1053], ["Ga", 0.8333, 0.1667, 0.1053], ["N", 0.1667, 0.6667, 0.1183], ["N", 0.3333, 1.0, 0.1183], ["N", 0.1667, 0.1667, 0.1183], ["N", 0.3333, 0.5, 0.1183], ["N", 0.5, 0.8333, 0.1183], ["N", 0.5, 0.3333, 0.1183], ["N", 0.6667, 0.6667, 0.1183], ["N", 0.8333, 1.0, 0.1183], ["N", 0.6667, 0.1667, 0.1183], ["N", 0.8333, 0.5, 0.1183], ["N", 0.0, 0.8333, 0.1183], ["N", 1.0, 0.3333, 0.1183], ["Ga", 0.1667, 0.6667, 0.158], ["Ga", 0.3333, 1.0, 0.158], ["Ga", 0.1667, 0.1667, 0.158], ["Ga", 0.3333, 0.5, 0.158], ["Ga", 0.5, 0.8333, 0.158], ["Ga", 0.5, 0.3333, 0.158], ["Ga", 0.6667, 0.6667, 0.158], ["Ga", 0.8333, 1.0, 0.158], ["Ga", 0.6667, 0.1667, 0.158], ["Ga", 0.8333, 0.5, 0.158], ["Ga", 0.0, 0.8333, 0.158], ["Ga", 1.0, 0.3333, 0.158], ["N", 0.0, 0.5, 0.171], ["N", 0.1667, 0.8333, 0.171], ["N", 0.0, 0.0, 0.171], ["N", 0.1667, 0.3333, 0.171], ["N", 0.3333, 0.6667, 0.171], ["N", 0.3333, 0.1667, 0.171], ["N", 0.5, 0.5, 0.171], ["N", 0.6667, 0.8333, 0.171], ["N", 0.5, 0.0, 0.171], ["N", 0.6667, 0.3333, 0.171], ["N", 0.8333, 0.6667, 0.171], ["N", 0.8333, 0.1667, 0.171], ["Ga", 0.0, 0.5, 0.2107], ["Ga", 0.1667, 0.8333, 0.2107], ["Ga", 0.0, 0.0, 0.2107], ["Ga", 0.1667, 0.3333, 0.2107], ["Ga", 0.3333, 0.6667, 0.2107], ["Ga", 0.3333, 0.1667, 0.2107], ["Ga", 0.5, 0.5, 0.2107], ["Ga", 0.6667, 0.8333, 0.2107], ["Ga", 0.5, 0.0, 0.2107], ["Ga", 0.6667, 0.3333, 0.2107], ["Ga", 0.8333, 0.6667, 0.2107], ["Ga", 0.8333, 0.1667, 0.2107], ["N", 0.1667, 0.6667, 0.2237], ["N", 0.3333, 1.0, 0.2237], ["N", 0.1667, 0.1667, 0.2237], ["N", 0.3333, 0.5, 0.2237], ["N", 0.5, 0.8333, 0.2237], ["N", 0.5, 0.3333, 0.2237], ["N", 0.6667, 0.6667, 0.2237], ["N", 0.8333, 1.0, 0.2237], ["N", 0.6667, 0.1667, 0.2237], ["N", 0.8333, 0.5, 0.2237], ["N", 0.0, 0.8333, 0.2237], ["N", 1.0, 0.3333, 0.2237], ["H", 0.3333, 1.0, 0.2444], ["H", 0.1667, 0.1667, 0.2444], ["H", 0.3333, 0.5, 0.2444], ["H", 0.5, 0.8333, 0.2444], ["H", 0.6667, 0.6667, 0.2444], ["H", 0.6667, 0.1667, 0.2444], ["H", 0.8333, 0.5, 0.2444], ["H", 0.0, 0.8333, 0.2444], ["H", 1.0, 0.3333, 0.2444], ["O", 0.5249, 0.7174, 0.6534], ["O", 0.2958, 0.0104, 0.8089], ["O", 0.9718, 0.3167, 0.6559], ["O", 0.9458, 0.1543, 0.9172], ["Al", 0.3638, 0.0067, 0.9479], ["O", 0.696, 0.5157, 0.6555], ["O", 0.145, 0.3086, 0.9611], ["O", 0.8874, 0.938, 0.6642], ["O", 0.9802, 0.9779, 0.713], ["O", 0.8494, 0.0404, 0.7988], ["O", 0.1207, 0.6543, 0.918], ["Sr", 0.2694, 0.6557, 0.7437], ["Al", 0.085, 0.6812, 0.8451], ["O", 0.3524, 0.5885, 0.8548], ["Al", 0.9866, 0.4384, 0.7196], ["O", 0.5131, 0.9764, 0.728], ["Al", 0.5053, 0.6118, 0.8395], ["Sr", 0.7148, 0.3005, 0.672], ["O", 0.0664, 0.5131, 0.8431], ["Al", 0.9884, 0.1559, 0.9507], ["O", 0.654, 0.4019, 0.7093], ["Al", 0.6638, 0.5061, 0.6212], ["Sr", 0.3187, 0.3081, 0.6412], ["O", 0.0274, 0.9007, 0.7757], ["Al", 0.6416, 0.652, 0.9511], ["O", 0.983, 0.5162, 0.75], ["O", 0.8174, 0.2294, 0.8771], ["O", 0.4798, 0.4926, 0.6908], ["O", 0.6356, 0.6243, 0.8627], ["O", 0.8253, 0.2803, 0.7122], ["O", 0.1468, 0.7911, 0.6043], ["O", 0.572, 0.0322, 0.8038], ["O", 0.9213, 0.6265, 0.8608], ["O", 0.9602, 0.0879, 0.8611], ["O", 0.2018, 0.8476, 0.9621], ["O", 0.3333, 0.0777, 0.713], ["O", 0.8368, 0.8223, 0.8956], ["Al", 0.803, 0.67, 0.8477], ["Sr", 0.7891, 0.3693, 0.8428], ["Sr", 0.0088, 0.8343, 0.9287], ["Sr", 0.0112, 0.139, 0.7504], ["Al", 0.425, 0.6022, 0.6792], ["O", 0.6249, 0.334, 0.6091], ["O", 0.1224, 0.3713, 0.8843], ["Al", 0.1622, 0.8759, 0.7888], ["O", 0.445, 0.16, 0.6553], ["O", 0.6432, 0.8229, 0.6046], ["O", 0.1545, 0.9681, 0.6684], ["O", 0.1498, 0.3181, 0.6083], ["Al", 0.6551, 0.7275, 0.8925], ["Sr", 0.0183, 0.7761, 0.7304], ["O", 0.9966, 0.0091, 0.9615], ["O", 0.5721, 0.6078, 0.9183], ["O", 0.6316, 0.06, 0.6813], ["O", 0.769, 0.1117, 0.7525], ["Sr", 0.7165, 0.9855, 0.8464], ["Al", 0.1756, 0.6605, 0.6176], ["Al", 0.4729, 0.1213, 0.7989], ["Al", 0.0559, 0.0396, 0.6803], ["Al", 0.7084, 0.0885, 0.7188], ["Al", 0.5052, 0.8954, 0.6961], ["Al", 0.8113, 0.8694, 0.6973], ["O", 0.6888, 0.9119, 0.7084], ["O", 0.2521, 0.7992, 0.8573], ["O", 0.6522, 0.81, 0.962], ["Al", 0.2275, 0.68, 0.6792], ["O", 0.2323, 0.2847, 0.7732], ["O", 0.5495, 0.2772, 0.8175], ["O", 0.5844, 0.7669, 0.8213], ["O", 0.0102, 0.5329, 0.9647], ["Al", 0.2918, 0.4196, 0.7972], ["O", 0.3371, 0.6665, 0.6063], ["O", 0.3427, 0.1497, 0.9595], ["O", 0.5126, 0.525, 0.6093], ["O", 0.845, 0.17, 0.9635], ["O", 0.3449, 0.8731, 0.6795], ["Al", 0.6563, 0.5334, 0.6904], ["Al", 0.5815, 0.4386, 0.8038], ["Al", 0.1783, 0.4497, 0.8524], ["O", 0.8056, 0.6679, 0.9603], ["O", 0.3361, 0.1644, 0.6055], ["Al", 0.4989, 0.6819, 0.6194], ["O", 0.8126, 0.2871, 0.7978], ["Sr", 0.0775, 0.0978, 0.8165], ["O", 0.5965, 0.8469, 0.888], ["Sr", 0.7249, 0.0004, 0.641], ["O", 0.7391, 0.5697, 0.8181], ["O", 0.0371, 0.4932, 0.6053], ["Al", 0.3278, 0.0253, 0.6788], ["O", 0.1057, 0.7233, 0.8087], ["O", 0.4485, 0.4694, 0.8162], ["O", 0.1461, 0.2178, 0.6753], ["O", 0.5968, 0.4683, 0.7692], ["O", 0.8111, 0.6409, 0.606], ["O", 0.5098, 0.4967, 0.9661], ["Sr", 0.0416, 0.4758, 0.7948], ["Sr", 0.4194, 0.3284, 0.7363], ["Sr", 0.3289, 0.0274, 0.8706], ["O", 0.1204, 0.9833, 0.8862], ["Al", 0.9641, 0.2097, 0.8838], ["O", 0.2512, 0.865, 0.7577], ["Al", 0.3895, 0.0172, 0.7408], ["O", 0.1337, 0.6672, 0.6503], ["O", 0.5155, 0.0339, 0.6074], ["Al", 0.4747, 0.1543, 0.6206], ["Sr", 0.3469, 0.3635, 0.9338], ["O", 0.5095, 0.0186, 0.9644], ["O", 0.1007, 0.3715, 0.7153], ["Sr", 0.9736, 0.7588, 0.645], ["O", 0.2504, 0.5125, 0.6675], ["Al", 0.0046, 0.3299, 0.6211], ["Al", 0.1064, 0.351, 0.6799], ["Sr", 0.3751, 0.7843, 0.8155], ["Sr", 0.6602, 0.994, 0.9311], ["O", 0.293, 0.5712, 0.7855], ["Al", 0.1671, 0.6732, 0.9518], ["O", 0.391, 0.9806, 0.9142], ["O", 0.8532, 0.1891, 0.6066], ["Sr", 0.956, 0.4109, 0.9212], ["O", 0.4737, 0.1555, 0.7636], ["O", 0.7869, 0.7019, 0.7005], ["O", 0.092, 0.6101, 0.7034], ["O", 0.3946, 0.7078, 0.7012], ["O", 0.3129, 0.6628, 0.9612], ["O", 0.1637, 0.3478, 0.8235], ["Al", 0.7464, 0.1126, 0.788], ["Sr", 0.3399, 0.7305, 0.8956], ["Al", 0.9612, 0.9369, 0.8724], ["Sr", 0.7263, 0.3553, 0.7543], ["Sr", 0.7735, 0.7866, 0.792], ["O", 0.8984, 0.8497, 0.8399]]}, "definitions": "The barrier for holes is the channel's valence edge less the insulator's, and that for electrons is the insulator's conduction edge less the channel's. By our own rule, the glass's valence edge passes over one filled level for every 20 anions, which in oxides usually puts it 0.2 to 0.7 eV under the highest, and with nitrogen can put it further. Its conduction edge passes over up to as many empty levels that are spread over fewer than ten atoms.", "notes_on_the_results": {"known_limit": "Against 12 measured cases on GaN and SiC, ten of this method's conduction edges were within about 0.8 eV, as often high as low. MgO's was about 3 eV too low, and that of an oxide of Al and Ti 1.5 eV too high. So a change in the barrier for electrons between insulators was no better than predicting none. "}, "run_times": ["r²SCAN and HSE06 on the channel's crystal (4 atoms): 11 s on 16 vCPUs (Intel Xeon).", "melt, quench and vibrations of the glass with PET-MAD, 6 runs (115 atoms): 1,566 to 2,793 s each on 4 vCPUs (AMD EPYC).", "r²SCAN relaxation of the glass in the DFT code, 6 runs (115 atoms): 110 to 306 s each on 16 vCPUs (AMD EPYC, Intel Xeon).", "levels of the glass in the DFT code, once with HSE06 and twice with dielectric-dependent PBE0, 6 runs (115 atoms): 234 to 694 s each on 16 vCPUs (AMD EPYC, Intel Xeon).", "melt and quench of the insulator on the channel with PET-MAD, 10 runs (299 atoms): 1,103 to 1,937 s each on 16 vCPUs (AMD EPYC).", "r²SCAN relaxation of the stack in the DFT code, 10 runs (389 atoms): 391 to 664 s each on 16 vCPUs (AMD EPYC, Intel Xeon)."]}